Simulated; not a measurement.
{"formula": "TaNi5Pt6", "space_group": "Cmmm", "property": "magnetocrystalline anisotropy and orbital moments", "method": {"name": "r²SCAN with spin–orbit coupling, in the projected form, by second variation, summed by tetrahedra", "program": "dft", "known_error": "On 20 ferromagnetic metals in our tests, given their measured structures and orders, it had the measured easy direction for 16 and the anisotropy constant within a factor of two for 10, but another order can reverse its sign. r²SCAN has no unique form for spins that can tilt. On 60 random magnets with small cells, in the DFT code but with smearing, older PAW data and coarser k-meshes, the spin–orbit part in its multicollinear form, which we trust less, differed from the projected form's by a median of 21%, and had the other sign for 6. In the projected form, second variation came within 10% of self-consistent runs for 56 of the 58 of those that had both."}, "notes": ["The anisotropy field is 2K/M, the magnetic hardness is √(K/μ₀M²), and the bound on the energy product is for a coercivity as large as that field.", "With so heavy an element, second variation can be a third off a self-consistent result.", "The anisotropy is for 0 K, and includes the dipolar energy. We haven't tested the orbital moments against measurements.", "An element's sites are numbered as they come in the structure.", "The remaining notes are on the crystal's structure and ground state.", "r²SCAN can give a metal moments that are too large, or that the real one lacks, and can choose the wrong order."], "structure": {"cell": {"a": 3.854, "b": 11.509, "c": 7.358}, "sites": [["Ta", "2a", 0, 0, 0], ["Ni", "2d", 0, 0, 0.5], ["Ni", "4i", 0, 0.3333, 0], ["Ni", "4j", 0, 0.3399, 0.5], ["Pt", "4l", 0, 0.5, 0.2497], ["Pt", "8n", 0, 0.1686, 0.2544]], "relaxed_in": "r²SCAN", "starting_structure": "a calculated one from the Open Quantum Materials Database"}, "values": {"anisotropy_constant_MJ_per_m3": 1.43, "anisotropy_energy_meV_per_magnetic_atom": 0.29, "easy_axis": "a", "hard_axis": "b", "direction_is_clear_of_the_k_point_error": true, "anisotropy_field_T": 11, "magnetic_hardness_parameter": 4.1, "bound_on_the_energy_product_kJ_per_m3": 21, "spin_magnetisation_T": 0.33, "orbital_moments_μB": {"spins along a": {"Ta": -0.016, "Ni1": 0.025, "Ni2": 0.005, "Ni3": 0.029, "Pt1": 0.055, "Pt2": 0.048}, "spins along c": {"Ta": -0.019, "Ni1": 0.066, "Ni2": 0.008, "Ni3": 0.047, "Pt1": 0.039, "Pt2": 0.048}}}, "ground_state": {"method": "r²SCAN", "program": "dft", "energy_above_hull_meV_per_atom": 6, "magnetic_order": "ferromagnetic"}, "notes_on_the_results": {"notes": ["Spin–orbit coupling is added to the collinear state by second variation. In r²SCAN the spin moments within atomic spheres are Ta −0.10, Ni1 0.90, Ni2 0.62, Ni3 0.92, Pt1 0.16, Pt2 0.20 μB.", "The easiest direction is a. Spins along c cost 0.292 meV per magnetic atom more, and along b, the hardest, 0.412. The barrier between the first two is K = 1.43 MJ/m³, to within about 0.17 from the k-points and how they are summed.", "In meV per magnetic atom, the energy along c less that along a is made of +0.359 from spin–orbit coupling in second variation with smearing, −0.069 from removing the smearing and +0.002 from the dipolar fields between the atoms (without a sample's shape). Half the change in each element's spin–orbit energy is Ta +0.022, Ni −0.296, Pt +0.663. That splits what two elements cause together equally between them, and would add up to the first part if second order were exact.", "Orbital moments are means over a site's atoms, projected on orthogonalised (Löwdin) atomic orbitals, in second variation, and positive where parallel to the atom's spin.", "The dipolar part is summed over the spin density of the run without spin–orbit coupling. It leaves out each atom's field on itself, taking an atom to be all the points that lie nearest to it.", "In its projected form, r²SCAN sees the spin density only along the direction that is being tested, so a tilt of the spins away from that direction has no exchange field.", "By the DFT code's own check, the state without spin–orbit coupling may be unstable. No lower one was sought, and it could have another anisotropy.", "The finest k-mesh has 8,100 points. The directions' energies are summed on it by tetrahedra, which have no smearing but converge more slowly with the k-mesh. The density, the spin and orbital moments and the elements' shares have a Gaussian smearing of 0.1 eV. The PAW data and the cutoff, of 627 eV, are the defaults of the DFT code."]}, "run_times": {"this_property": ["r²SCAN single point (12 atoms, 300 k-points, spin-polarised): 1.7 min on 8 vCPUs (Intel Xeon).", "NumPy and SciPy, dipolar sum over the spin density: 11 s on 8 vCPUs (Intel Xeon).", "r²SCAN single point with force-theorem magnetic anisotropy, continued from the converged state, 2 runs (12 atoms, 300 k-points, spin-polarised): 14 min (2,400-point k-mesh for the non-self-consistent bands) and 27 min (8,100-point k-mesh for the non-self-consistent bands) on 8 vCPUs (Intel Xeon).", "Together these used 5.6 vCPU-hours."]}}